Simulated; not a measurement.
{"formula": "Sc2TiRu3", "space_group": "P4/mmm", "property": "relaxed structure and formation energy", "method": {"name": "r²SCAN", "program": "dft", "known_error": "On alloys and other crystals with few anions or none in our tests, it missed measured formation enthalpies by 0.05 eV per atom and volumes by 1.5% on average. Its competing phases and elements may have used any of our builds. Put on one zero, their energies agreed within 0.13 meV per atom in nine of ten, but about one magnetic run in fifty ended in another state."}, "notes": ["A learned potential took the relaxation's first steps, and DFT finished it. No distortion of lower symmetry was looked for, except any that an order of spins or orbitals brings, so the crystal may be unstable against one.", "The hull is built from a list of measured and predicted phases of these elements, in the same method. Most of those were relaxed by a learned potential and then loosely by DFT, which in a few left the potential's cell as it was.", "In our tests the cohesive energies of 22 transition metals missed by 0.4 eV per atom on average, and a compound carries its elements' errors in proportion.", "The states at the Fermi level are averaged over about 0.1 eV.", "A label such as Ru1 counts that element's sites, in the structure's order.", "The formation energy is relative to hcp Sc (ferromagnetic in r²SCAN, unlike the real metal; the moments lower that metal by about 40 meV per Sc atom), ω-Ti (lower in r²SCAN than its usual form) and hcp Ru.", "Our list of phases has no other structure of this formula, so none was compared."], "structure": {"cell": {"a": 3.136, "c": 9.522}, "sites": [["Sc", "2g", 0, 0, 0.3314], ["Ti", "1a", 0, 0, 0], ["Ru", "1d", 0.5, 0.5, 0.5], ["Ru", "2h", 0.5, 0.5, 0.1547]], "relaxed_in": "r²SCAN", "before_relaxation": {"source": "a calculated one from the Alexandria database", "space_group": "P4/mmm", "cell": {"a": 3.156, "c": 9.562}, "sites": [["Sc", "2g", 0, 0, 0.3321], ["Ti", "1a", 0, 0, 0], ["Ru", "1d", 0.5, 0.5, 0.5], ["Ru", "2h", 0.5, 0.5, 0.1545]]}}, "values": {"formation_energy_eV_per_atom": -0.666, "energy_above_hull_meV_per_atom": 4, "cohesive_energy_eV_per_atom": 5.94, "band_gap_eV": 0.0, "states_at_fermi_level_per_eV_per_atom": 0.58, "unenhanced_sommerfeld_coefficient_mJ_per_K2_per_mol_of_atoms": 1.38, "density_g_per_cm3": 7.82, "volume_Å3_per_atom": 15.61, "magnetic_order": "none", "dimensions_of_bonding": 3, "is_polar": false, "nearest_neighbours_Å": {"Ti–Ru": 2.66, "Sc–Ru": 2.74}, "neighbours": {"Sc": "8 Ru (4 at 2.74 and 4 at 2.78 Å), 5 Sc (4 at 3.14 and 1 at 3.21 Å) and 1 Ti at 3.16 Å", "Ti": "8 Ru at 2.66 Å, 4 Ti at 3.14 Å and 2 Sc at 3.16 Å", "Ru1": "8 Sc at 2.74 Å and 4 Ru at 3.14 Å", "Ru2": "4 Ti at 2.66 Å, 4 Sc at 2.78 Å and 5 Ru (1 at 2.95 and 4 at 3.14 Å)"}, "lowest_mixture_of_other_formulas": [{"formula": "ScTiRu2", "space_group": "P4/mmm", "share_of_atoms": 0.667, "formation_energy_eV_per_atom": -0.725, "structure_is_from": "OQMD"}, {"formula": "ScRu", "space_group": "Pm-3m", "share_of_atoms": 0.333, "formation_energy_eV_per_atom": -0.559, "structure_is_from": "the Materials Project"}], "energy_above_that_mixture_meV_per_atom": 4}, "notes_on_the_results": {"notes": ["The relaxed crystal is itself among the listed phases, one from Alexandria.", "No lower state came from starting with parallel or opposed spins."]}, "run_times": {"relaxation_and_ground_state": ["The learned potential PET-MAD, first guess at the structure, which DFT may not use (6 atoms): 10 s on 4 vCPUs (AMD EPYC).", "r²SCAN single point, 12 runs: from 7 s (6 atoms, 384 k-points, light settings) to 27 s (12 atoms, 200 k-points, spin-polarised, light settings) on 4 vCPUs (AMD EPYC), summing to 2.7 min.", "r²SCAN relaxation (6 atoms, 392 k-points, 5 steps): 16 s on 4 vCPUs (AMD EPYC).", "r²SCAN relaxation (6 atoms, 968 k-points, 4 steps): 8 s on 16 vCPUs (AMD EPYC).", "r²SCAN single point with band energies (6 atoms, 486 k-points, bands at 234 k-points): 16 s on 4 vCPUs (AMD EPYC).", "Together these used 16 vCPU-minutes."]}}